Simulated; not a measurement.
{"formula": "NbPtGe", "space_group": "Pnma", "property": "relaxed structure and formation energy", "method": {"name": "r²SCAN", "program": "our DFT code", "known_error": "On alloys and other crystals with few anions or none in our tests, it missed measured formation enthalpies by 0.05 eV per atom and volumes by 1.5% on average. Its competing phases and elements may have used one too. Put on one zero, their energies agreed within 0.13 meV per atom in nine of ten, but about one magnetic run in fifty ended in another state."}, "notes": ["A learned potential took the relaxation's first steps, and DFT finished it. No distortion of lower symmetry was looked for, except any that an order of spins or orbitals brings, so the crystal may be unstable against one.", "The values with spin–orbit coupling rest on a further run, with no atom moved. All the others leave it out. In our tests on six compounds, our DFT code and VASP differed by 0.01 eV per atom on average in the coupling's effect on the formation energy.", "The hull is built from a list of measured and predicted phases of these elements, in the same method. Most of those were relaxed by a learned potential and then loosely by DFT, which in a few left the potential's cell as it was.", "In our tests the cohesive energies of 22 transition metals missed by 0.4 eV per atom on average, and a compound carries its elements' errors in proportion.", "The states at the Fermi level are averaged over about 0.1 eV.", "The formation energy is relative to bcc Nb, fcc Pt and diamond Ge.", "Our list of phases has no other structure of this formula, so none was compared."], "structure": {"cell": {"a": 6.523, "b": 3.905, "c": 7.554}, "sites": [["Nb", "4c", 0.0271, 0.25, 0.1641], ["Pt", "4c", 0.1543, 0.25, 0.5657], ["Ge", "4c", 0.268, 0.25, 0.8735]], "relaxed_in": "r²SCAN", "before_relaxation": {"source": "a calculated one from the Materials Project", "space_group": "Pnma", "cell": {"a": 6.55, "b": 3.902, "c": 7.572}, "sites": [["Nb", "4c", 0.0269, 0.25, 0.1627], ["Pt", "4c", 0.1537, 0.25, 0.566], ["Ge", "4c", 0.2692, 0.25, 0.8729]]}}, "values": {"formation_energy_eV_per_atom": -0.583, "energy_above_hull_meV_per_atom": 0, "cohesive_energy_eV_per_atom": 5.91, "band_gap_eV": 0.0, "states_at_fermi_level_per_eV_per_atom": 0.53, "unenhanced_sommerfeld_coefficient_mJ_per_K2_per_mol_of_atoms": 1.25, "density_g_per_cm3": 12.45, "volume_Å3_per_atom": 16.03, "magnetic_order": "none", "formation_energy_with_spin_orbit_eV_per_atom": -0.57, "band_gap_with_spin_orbit_eV": 0.0, "states_at_fermi_level_with_spin_orbit_per_eV_per_atom": 0.52, "dimensions_of_bonding": 3, "is_polar": false, "nearest_neighbours_Å": {"Pt–Ge": 2.44, "Nb–Ge": 2.7}, "neighbours": {"Nb": "5 Ge (1 at 2.70, 2 at 2.76 and 2 at 2.85 Å), 6 Pt at 2.95 to 3.15 Å and 4 Nb (2 at 3.17 and 2 at 3.51 Å)", "Pt": "4 Ge (1 at 2.44, 2 at 2.49 and 1 at 2.56 Å), 6 Nb at 2.95 to 3.15 Å and 2 Pt at 2.98 Å [distorted cuboctahedron]", "Ge": "4 Pt (1 at 2.44, 2 at 2.49 and 1 at 2.56 Å) and 5 Nb (1 at 2.70, 2 at 2.76 and 2 at 2.85 Å)"}, "shortest_distances_of_other_pairs_Å": {"Ge–Ge": 3.76}, "lowest_mixture_of_other_formulas": [{"formula": "Nb5Ge3", "space_group": "I4/mcm", "share_of_atoms": 0.41, "formation_energy_eV_per_atom": -0.555, "structure_is_from": "Alexandria"}, {"formula": "PtGe", "space_group": "Pnma", "share_of_atoms": 0.359, "formation_energy_eV_per_atom": -0.471, "structure_is_from": "the Materials Project"}, {"formula": "NbPt2", "space_group": "Immm", "share_of_atoms": 0.231, "formation_energy_eV_per_atom": -0.77, "structure_is_from": "the Materials Project"}], "energy_above_that_mixture_meV_per_atom": -9}, "measured": ["Measured: band gap 0 eV (metallic, no gap)."], "notes_on_the_results": {"notes": ["The relaxed crystal is itself among the listed phases, one from the Materials Project, and the Materials Project or the COD lists a sample in its space group.", "No lower state came from starting with parallel or opposed spins."]}, "run_times": {"relaxation_and_ground_state": ["The learned potential PET-MAD, first guess at the structure, which DFT may not use (12 atoms): 15 s on 4 vCPUs (AMD EPYC).", "Our DFT code, r²SCAN single point, 13 runs: from 7 s (12 atoms, 168 k-points, light settings) to 78 s (24 atoms, 96 k-points, spin-polarised, light settings) on 4 vCPUs, summing to 5.4 min.", "Our DFT code, r²SCAN relaxation (12 atoms, 200 k-points, 7 steps): 25 s on 4 vCPUs (AMD EPYC).", "Our DFT code, r²SCAN single point with band energies (12 atoms, 240 k-points, bands at 204 k-points): 13 s on 16 vCPUs (Intel Xeon).", "Our DFT code, r²SCAN single point with density of states (12 atoms, 108 k-points, 864-point k-mesh for the density of states): 28 s on 4 vCPUs (Intel Xeon 6975P-C).", "Our DFT code, r²SCAN+SOC single point with density of states (12 atoms, 108 k-points, 864-point k-mesh for the density of states): 68 s on 4 vCPUs (AMD EPYC 9R45).", "Together these used 34 vCPU-minutes."]}}